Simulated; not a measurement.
{"formula": "CuAl2O4", "space_group": "I4_1/amd", "property": "band gap and magnetic moments under pressure", "method": {"name": "r²SCAN, from cells of slightly less and more volume with the shape and atoms relaxed, at 0 K", "program": "dft", "known_error": "In our tests of r²SCAN on nine mostly stiff crystals without moments, the gap's dE/d ln V was on average 1.0 eV from the measured one and its dE/dP 7 meV per GPa, though a soft crystal's error per GPa can be many times that, and those tests say nothing of a magnet's slopes."}, "notes": ["The remaining notes are on the crystal's structure and ground state.", "r²SCAN can choose the wrong magnetic order, or give one to a crystal that really has none."], "caution": "The crystal's structure or ground state is in some doubt; see the notes after the results.", "values": {"gap_slope_with_pressure_meV_per_GPa": 10.1, "gap_slope_with_log_volume_eV": -2.03, "least_direct_gap_slope_with_log_volume_eV": -2.1, "log_moment_slope_with_log_volume": -0.06, "hydrostatic_bulk_modulus_GPa": 200}, "structure": {"origin_choice": 2, "cell": {"a": 5.853, "c": 7.624}, "sites": [["Cu", "4a", 0, 0.75, 0.125], ["Al", "8d", 0, 0, 0.5], ["O", "16h", 0, 0.0379, 0.2531]], "relaxed_in": "r²SCAN", "starting_structure": "a calculated one from the Open Quantum Materials Database"}, "ground_state": {"method": "r²SCAN", "program": "dft", "energy_above_hull_meV_per_atom": 65, "band_gap_eV": 0.48, "magnetic_order": "antiferromagnetic"}, "notes_on_the_results": {"notes": ["With 2% less and more volume (steps of 0.02 in ln V), and the shape and atoms relaxed, in the same magnetic order, the pressure changes by +4.15 and −3.86 GPa, which is a bulk modulus of 200 GPa. Each 1% of volume changes a by 0.23% and c by 0.55%.", "The r²SCAN gap changes by +42 meV when squeezed and by −39 meV when stretched, so dE/d ln V is −2.03 eV and dE/dP is 10.1 meV per GPa.", "The least direct gap changes by +43 meV when squeezed and by −41 meV when stretched, so its dE/d ln V is −2.10 eV and its dE/dP is 10.5 meV per GPa.", "The integral of the spin density's size, which is 0.14 μB per atom, changes by +0.12% when squeezed and by −0.13% when stretched, so d ln m/d ln V is −0.06.", "The remaining notes are on the crystal's structure and ground state.", "Without a U, the gap in r²SCAN of a compound with moments on an open d shell can be several times too narrow."]}, "run_times": {"this_property": ["r²SCAN relaxation in a fixed cell, 6 runs (28 atoms, 150 k-points, spin-polarised): from 21 s (4 steps) to 27 s (3 steps) on 16 vCPUs (AMD EPYC), summing to 2.4 min.", "r²SCAN single point with band energies, 3 runs (28 atoms, 150 k-points, bands at 49 k-points, spin-polarised): 18 to 20 s each on 16 vCPUs (AMD EPYC), summing to 57 s.", "Together these used 53 vCPU-minutes."]}}